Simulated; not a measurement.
{"formula": "Ag2FeF6", "space_group": "C2/m", "property": "Bader charges", "method": {"name": "r²SCAN+U (U = 2.5 eV on Fe), with Bader's analysis of the density", "program": "our DFT code", "known_error": "In our tests on over 100 crystals, our DFT code's and VASP's mean charges of an element differed by 0.01 e in the median, and by about 0.3 e at most, in perchlorates, where our DFT code's match a calculation with all the electrons."}, "notes": ["A Bader charge is not an oxidation state: in a salt it's usually smaller, and in an alloy it also counts how the atoms share the space.", "Our own script averages the atoms' charges, and gives any maximum of the density on a bond between two like atoms of a non-metal or metalloid to those atoms.", "Electrons between the atoms, as in an electride, count as an atom's unless the density has a maximum there.", "The remaining notes are on the crystal's structure and ground state.", "r²SCAN+U can choose the wrong magnetic order, or give one to a crystal that really has none."], "caution": "The crystal's structure or ground state is in some doubt; see the notes after the results.", "structure": {"cell": {"a": 5.479, "b": 9.457, "c": 4.752, "beta": 94.23}, "sites": [["Ag", "4g", 0, 0.3438, 0], ["Fe", "2c", 0, 0, 0.5], ["F", "4i", 0.2789, 0, 0.2832], ["F", "8j", 0.1554, 0.1467, 0.7389]], "relaxed_in": "r²SCAN+U (U = 2.5 eV on Fe)", "starting_structure": "a calculated one, made by putting other elements into a structure from the Materials Project or the Crystallography Open Database and relaxing it with the learned potential PET-OMat"}, "values": {"mean_charges_e": {"Ag": 1.05, "Fe": 2.15, "F": -0.71}, "mean_basin_volumes_Å3": {"Ag": 16.5, "Fe": 7.2, "F": 13.8}}, "ground_state": {"method": "r²SCAN+U", "program": "our DFT code", "energy_above_hull_meV_per_atom": 39, "magnetic_order": "ferrimagnetic"}, "notes_on_the_results": {"notes": ["The remaining notes are on the crystal's structure and ground state.", "Another structure of this formula, one from OQMD in space group P4_2/mnm, lies 15 meV per atom below the crystal.", "The crystal comes out as a metal with its U, which suits insulators: a U favours moments, and an order of charges or orbitals that would open a gap can be missed."]}, "run_times": {"this_property": ["Our DFT code, r²SCAN+U single point with Bader charges (9 atoms, 756 k-points, spin-polarised): 49 s on 16 vCPUs (AMD EPYC)."]}}